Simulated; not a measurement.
{"material": "CuPd(110) on Pd-ended PdCoO₂(0001) (delafossite structure)", "family": "metal films on metallic oxides", "design": {"metal": "CuPd(110)", "substrate": "PdCoO2(0001):Pd"}, "interface": "CuPd(110) on Pd-ended PdCoO₂(0001) (delafossite structure)", "metal_structure": "caesium chloride", "model": "A clean film on a clean face, at 0 K. It is strained to a common cell with at least six of its atoms to a layer, and never to a smaller one or a multiple of that, even where the two lattices match, so it usually meets the face at many different sites. The work of adhesion is the work to part them, or twice the metal's surface energy if that is less. The contact angle follows from it by the Young–Dupré equation.", "method": "r²SCAN+rVV10 with PAW at 450 eV, in the DFT code. The learned potential PET-MAD searched for the face's reconstruction and the film's placing, and DFT relaxed the lowest that it found, with the ceramic's lower half held and the film's outer layers rigid. There is no dipole correction. Each material's crystal and surface energy, and an insulator's band edges, were calculated once beforehand, and aren't among this design's timed runs.", "check_against_measurements": {"summary": "No measurement of wetting was found for these crystals, so the values are unchecked. On insulating oxides and halides, the same method's changes were 0.73 J/m² off, against 0.84 for predicting none.", "properties": {}}, "warnings": ["This face's ending names its highest atoms, or an ionic crystal's highest cation, which needn't make up its whole outer plane.", "The film is perfectly ordered, and none of its elements is let gather at a face. Its contact angle is only formal."], "caution": "Some of these results are doubtful; see the notes after them.", "work_of_adhesion_J_per_m2": 3.9, "work_to_part_J_per_m2": 4.15, "work_to_part_before_sides_relax_J_per_m2": 4.19, "work_to_part_by_PET_MAD_J_per_m2": 3.54, "given_back_as_sides_relax_J_per_m2": {"film": 0.02, "ceramic": 0.02}, "contact_angle_degrees": 0, "metal_surface_energy_J_per_m2": 1.95, "ceramic_surface_energy_mean_of_both_faces_J_per_m2": 2.5, "first_layer_above_highest_ceramic_atom_angstrom": 2.11, "first_layer_to_nearest_ceramic_atom": {"Cu–Pd": {"least_angstrom": 2.52, "mean_angstrom": 2.54, "film_atoms": 6, "film_atoms_near_the_least": 6, "near_means_within_angstrom": 0.35}, "Cu–O": {"least_angstrom": 4.4, "mean_angstrom": 4.42, "film_atoms": 6, "film_atoms_near_the_least": 6, "near_means_within_angstrom": 0.35}, "Cu–Co": {"least_angstrom": 5.17, "mean_angstrom": 5.25, "film_atoms": 6, "film_atoms_near_the_least": 6, "near_means_within_angstrom": 0.35}, "Pd–Pd": {"least_angstrom": 2.6, "mean_angstrom": 2.62, "film_atoms": 6, "film_atoms_near_the_least": 6, "near_means_within_angstrom": 0.35}, "Pd–O": {"least_angstrom": 4.49, "mean_angstrom": 4.51, "film_atoms": 6, "film_atoms_near_the_least": 6, "near_means_within_angstrom": 0.35}, "Pd–Co": {"least_angstrom": 5.26, "mean_angstrom": 5.33, "film_atoms": 6, "film_atoms_near_the_least": 6, "near_means_within_angstrom": 0.35}}, "in_the_top_angstrom_of_a_cell_of_the_bare_face": "1 Pd", "area_angstrom2": 75.4, "film_principal_strains": [0.038, -0.0266], "angle_as_laid_between_film_shortest_in_plane_bond_and_face_shortest_repeat_degrees": 0.0, "k_mesh": [4, 3, 1], "crystals": ["PdCoO₂ is indexed in R-3m, with a = 2.814 Å, c = 17.721 Å, as DFT relaxed it. It started from the Materials Project's entry mp-18919, which PET-MAD relaxed first.", "CuPd is indexed in Pm-3m, with a = 2.966 Å, as DFT relaxed it. It started from the Crystallography Open Database's entry 9008813, which PET-MAD relaxed first."], "structure_relaxed_by_PET_MAD": {"cell_angstrom": [[5.627, 4.873, 0.0], [-7.034, 7.31, 0.0], [0.0, 0.0, 29.317]], "elements": ["Pd", "Pd", "Pd", "Pd", "Pd", "Pd", "Pd", "Pd", "Pd", "Pd", "Pd", "O", "O", "O", "O", "O", "O", "O", "O", "O", "O", "O", "Co", "Co", "Co", "Co", "Co", "Co", "Co", "Co", "Co", "Co", "Co", "O", "O", "O", "O", "O", "O", "O", "O", "O", "O", "O", "Pd", "Pd", "Pd", "Pd", "Pd", "Pd", "Pd", "Pd", "Pd", "Pd", "Pd", "O", "O", "O", "O", "O", "O", "O", "O", "O", "O", "O", "Co", "Co", "Co", "Co", "Co", "Co", "Co", "Co", "Co", "Co", "Co", "O", "O", "O", "O", "O", "O", "O", "O", "O", "O", "O", "Pd", "Pd", "Pd", "Pd", "Pd", "Pd", "Cu", "Cu", "Cu", "Cu", "Cu", "Cu", "Pd", "Pd", "Pd", "Pd", "Pd", "Pd", "Cu", "Cu", "Cu", "Cu", "Cu", "Cu", "Pd", "Pd", "Pd", "Pd", "Pd", "Pd", "Cu", "Cu", "Cu", "Cu", "Cu", "Cu", "Pd", "Pd", "Pd", "Pd", "Pd", "Pd", "Cu", "Cu", "Cu", "Cu", "Cu", "Cu"], "positions_angstrom": [[-2.853, 6.479, 15.368], [-1.486, 8.904, 15.394], [-1.316, 4.091, 15.376], [0.057, 6.518, 15.366], [1.422, 8.934, 15.41], [0.005, 1.636, 15.294], [1.477, 4.087, 15.317], [2.894, 6.536, 15.333], [-5.711, 6.454, 15.348], [-4.298, 8.908, 15.339], [4.203, 4.046, 15.297], [-2.823, 6.5, 13.284], [-1.42, 8.93, 13.286], [-1.398, 4.075, 13.276], [0.004, 6.505, 13.281], [1.405, 8.94, 13.293], [0.006, 1.625, 13.242], [1.412, 4.075, 13.251], [2.828, 6.506, 13.26], [-5.645, 6.497, 13.27], [-4.231, 8.927, 13.262], [4.21, 4.066, 13.244], [-4.229, 7.306, 12.322], [-2.82, 9.741, 12.318], [-2.819, 4.878, 12.332], [-1.413, 7.311, 12.332], [-0.008, 9.742, 12.333], [-1.406, 2.449, 12.312], [-0.002, 4.885, 12.318], [1.405, 7.32, 12.328], [-7.038, 7.31, 12.305], [1.407, 2.441, 12.306], [2.812, 4.884, 12.303], [-4.228, 5.68, 11.364], [-2.818, 8.116, 11.361], [-2.817, 3.259, 11.361], [-1.414, 5.691, 11.362], [-0.005, 8.123, 11.366], [4.221, 5.696, 11.348], [0.001, 3.262, 11.352], [1.403, 5.7, 11.354], [-1.41, 10.552, 11.357], [-5.628, 8.122, 11.352], [2.814, 3.252, 11.35], [-4.22, 5.686, 9.357], [-2.814, 8.123, 9.357], [-2.814, 3.249, 9.357], [-1.407, 5.686, 9.357], [-0.0, 8.123, 9.357], [4.221, 5.686, 9.357], [0.0, 3.249, 9.357], [1.407, 5.686, 9.357], [-1.407, 10.559, 9.357], [-5.627, 8.123, 9.357], [2.814, 3.249, 9.357], [-4.215, 5.68, 7.378], [-2.808, 8.117, 7.378], [-2.808, 3.243, 7.378], [-1.401, 5.68, 7.378], [0.006, 8.117, 7.378], [4.226, 5.68, 7.378], [0.006, 3.243, 7.378], [1.413, 5.68, 7.378], [-1.401, 10.554, 7.378], [-5.622, 8.117, 7.378], [2.82, 3.243, 7.378], [-2.807, 6.492, 6.389], [-1.4, 8.928, 6.389], [-1.4, 4.055, 6.389], [0.007, 6.492, 6.389], [1.414, 8.928, 6.389], [0.007, 1.618, 6.389], [1.414, 4.055, 6.389], [2.821, 6.492, 6.389], [-5.62, 6.492, 6.389], [-4.214, 8.928, 6.389], [4.228, 4.055, 6.389], [-4.213, 7.304, 5.5], [-2.807, 9.74, 5.5], [-2.807, 4.867, 5.5], [-1.4, 7.304, 5.5], [0.007, 9.74, 5.5], [-1.4, 2.43, 5.5], [0.007, 4.867, 5.5], [1.414, 7.304, 5.5], [-7.027, 7.304, 5.5], [1.414, 2.43, 5.5], [2.821, 4.867, 5.5], [4.674, 7.341, 17.586], [1.253, 11.033, 17.61], [1.617, 6.954, 17.601], [0.728, 15.089, 17.598], [-1.795, 10.641, 17.591], [4.24, 11.44, 17.613], [2.94, 9.183, 17.503], [-0.5, 12.866, 17.468], [-0.071, 8.805, 17.509], [5.936, 9.579, 17.468], [-3.648, 12.426, 17.467], [2.544, 13.29, 17.492], [4.473, 9.396, 19.625], [0.982, 13.07, 19.617], [1.436, 8.998, 19.635], [1.881, 4.932, 19.607], [-2.079, 12.654, 19.595], [-1.606, 8.606, 19.632], [3.18, 7.157, 19.654], [-0.307, 10.84, 19.66], [0.134, 6.765, 19.672], [-0.803, 14.88, 19.641], [-3.365, 10.436, 19.64], [2.733, 11.238, 19.678], [4.717, 7.382, 21.72], [1.2, 11.037, 21.72], [1.669, 6.976, 21.72], [0.731, 15.099, 21.72], [-1.848, 10.631, 21.72], [4.248, 11.444, 21.72], [2.958, 9.21, 21.72], [-0.559, 12.865, 21.72], [-0.09, 8.804, 21.72], [6.007, 9.616, 21.72], [-3.607, 12.459, 21.72], [2.49, 13.271, 21.72], [4.482, 9.413, 23.817], [0.965, 13.068, 23.817], [1.434, 9.007, 23.817], [1.903, 4.946, 23.817], [-2.083, 12.662, 23.817], [-1.614, 8.601, 23.817], [3.193, 7.179, 23.817], [-0.324, 10.834, 23.817], [0.145, 6.773, 23.817], [-0.793, 14.896, 23.817], [-3.372, 10.428, 23.817], [2.724, 11.24, 23.817]]}, "structure_relaxed_by_DFT": {"cell_angstrom": [[5.627, 4.873, 0.0], [-7.034, 7.31, 0.0], [0.0, 0.0, 29.317]], "elements": ["Pd", "Pd", "Pd", "Pd", "Pd", "Pd", "Pd", "Pd", "Pd", "Pd", "Pd", "O", "O", "O", "O", "O", "O", "O", "O", "O", "O", "O", "Co", "Co", "Co", "Co", "Co", "Co", "Co", "Co", "Co", "Co", "Co", "O", "O", "O", "O", "O", "O", "O", "O", "O", "O", "O", "Pd", "Pd", "Pd", "Pd", "Pd", "Pd", "Pd", "Pd", "Pd", "Pd", "Pd", "O", "O", "O", "O", "O", "O", "O", "O", "O", "O", "O", "Co", "Co", "Co", "Co", "Co", "Co", "Co", "Co", "Co", "Co", "Co", "O", "O", "O", "O", "O", "O", "O", "O", "O", "O", "O", "Pd", "Pd", "Pd", "Pd", "Pd", "Pd", "Cu", "Cu", "Cu", "Cu", "Cu", "Cu", "Pd", "Pd", "Pd", "Pd", "Pd", "Pd", "Cu", "Cu", "Cu", "Cu", "Cu", "Cu", "Pd", "Pd", "Pd", "Pd", "Pd", "Pd", "Cu", "Cu", "Cu", "Cu", "Cu", "Cu", "Pd", "Pd", "Pd", "Pd", "Pd", "Pd", "Cu", "Cu", "Cu", "Cu", "Cu", "Cu"], "positions_angstrom": [[-2.868, 6.501, 15.351], [-1.482, 8.907, 15.396], [-1.337, 4.115, 15.376], [0.062, 6.528, 15.35], [1.41, 8.957, 15.423], [-0.006, 1.65, 15.29], [1.457, 4.084, 15.309], [2.889, 6.547, 15.325], [-5.732, 6.472, 15.336], [-4.305, 8.92, 15.33], [4.183, 4.046, 15.296], [-2.824, 6.501, 13.287], [-1.418, 8.933, 13.293], [-1.401, 4.077, 13.284], [0.003, 6.506, 13.284], [1.405, 8.943, 13.303], [0.005, 1.628, 13.248], [1.41, 4.075, 13.254], [2.825, 6.507, 13.266], [-5.644, 6.497, 13.274], [-4.229, 8.931, 13.264], [4.21, 4.066, 13.251], [-4.227, 7.309, 12.318], [-2.817, 9.744, 12.316], [-2.819, 4.879, 12.331], [-1.411, 7.315, 12.328], [-0.006, 9.745, 12.331], [-1.406, 2.451, 12.31], [-0.003, 4.886, 12.316], [1.406, 7.323, 12.325], [-7.038, 7.312, 12.305], [1.407, 2.443, 12.303], [2.812, 4.884, 12.303], [-4.227, 5.681, 11.36], [-2.817, 8.119, 11.356], [-2.818, 3.261, 11.357], [-1.414, 5.693, 11.358], [-0.004, 8.126, 11.361], [4.22, 5.698, 11.346], [-0.001, 3.263, 11.348], [1.403, 5.702, 11.351], [-1.409, 10.553, 11.353], [-5.628, 8.123, 11.348], [2.814, 3.254, 11.346], [-4.22, 5.686, 9.357], [-2.814, 8.123, 9.357], [-2.814, 3.249, 9.357], [-1.407, 5.686, 9.357], [0.0, 8.123, 9.357], [4.221, 5.686, 9.357], [0.0, 3.249, 9.357], [1.407, 5.686, 9.357], [-1.407, 10.559, 9.357], [-5.627, 8.123, 9.357], [2.814, 3.249, 9.357], [-4.215, 5.68, 7.378], [-2.808, 8.117, 7.378], [-2.808, 3.243, 7.378], [-1.401, 5.68, 7.378], [0.006, 8.117, 7.378], [4.226, 5.68, 7.378], [0.006, 3.243, 7.378], [1.413, 5.68, 7.378], [-1.401, 10.554, 7.378], [-5.622, 8.117, 7.378], [2.82, 3.243, 7.378], [-2.807, 6.492, 6.389], [-1.4, 8.928, 6.389], [-1.4, 4.055, 6.389], [0.007, 6.492, 6.389], [1.414, 8.928, 6.389], [0.007, 1.618, 6.389], [1.414, 4.055, 6.389], [2.821, 6.492, 6.389], [-5.62, 6.492, 6.389], [-4.214, 8.928, 6.389], [4.228, 4.055, 6.389], [-4.213, 7.304, 5.5], [-2.807, 9.74, 5.5], [-2.807, 4.867, 5.5], [-1.4, 7.304, 5.5], [0.007, 9.74, 5.5], [-1.4, 2.43, 5.5], [0.007, 4.867, 5.5], [1.414, 7.304, 5.5], [-7.027, 7.304, 5.5], [1.414, 2.43, 5.5], [2.821, 4.867, 5.5], [4.678, 7.347, 17.564], [1.246, 11.024, 17.574], [1.613, 6.957, 17.572], [0.742, 15.102, 17.574], [-1.791, 10.65, 17.562], [4.235, 11.431, 17.577], [2.941, 9.181, 17.524], [-0.495, 12.876, 17.462], [-0.086, 8.798, 17.534], [5.946, 9.586, 17.472], [-3.637, 12.444, 17.472], [2.538, 13.284, 17.485], [4.478, 9.392, 19.586], [0.985, 13.07, 19.569], [1.435, 8.995, 19.6], [1.883, 4.932, 19.564], [-2.074, 12.656, 19.552], [-1.615, 8.605, 19.591], [3.178, 7.156, 19.608], [-0.305, 10.836, 19.615], [0.128, 6.765, 19.624], [-0.798, 14.878, 19.598], [-3.36, 10.438, 19.6], [2.732, 11.232, 19.628], [4.717, 7.377, 21.662], [1.2, 11.032, 21.662], [1.669, 6.97, 21.662], [0.731, 15.093, 21.662], [-1.848, 10.626, 21.662], [4.248, 11.438, 21.662], [2.959, 9.204, 21.662], [-0.558, 12.859, 21.662], [-0.089, 8.798, 21.662], [6.007, 9.61, 21.662], [-3.606, 12.453, 21.662], [2.49, 13.265, 21.662], [4.483, 9.407, 23.759], [0.966, 13.062, 23.759], [1.435, 9.001, 23.759], [1.904, 4.94, 23.759], [-2.082, 12.656, 23.759], [-1.613, 8.595, 23.759], [3.193, 7.174, 23.759], [-0.324, 10.829, 23.759], [0.145, 6.768, 23.759], [-0.793, 14.89, 23.759], [-3.372, 10.423, 23.759], [2.724, 11.235, 23.759]]}, "work_of_adhesion_is_capped": "The calculated work to part is larger than the metal's own work of cohesion, so the work of adhesion is the latter. The work to part is the interface's, and a margin of under about 0.1 J/m² doesn't settle which would break first.", "notes_on_the_results": {"known_limit": "There is no Hubbard U, and no spin unless the metal is a magnet, so the oxide's metal ions at the cut face may be poorly described. "}, "run_times": ["search of a film's placings with PET-MAD (136 atoms): 75 s on 16 vCPUs (AMD EPYC).", "r²SCAN+rVV10 relaxation of a slab, 5 runs (48 to 136 atoms): 59 to 746 s each on 16 vCPUs (AMD EPYC, Intel Xeon)."]}